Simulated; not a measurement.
{"formula": "AcRu2B2", "space_group": "Fddd", "property": "Mössbauer parameters", "of": {"nucleus": "99Ru"}, "method": {"name": "r²SCAN", "program": "dft", "known_error": "In our tests its isomer shifts missed 11 measured ones by 0.06 mm/s on average, of a range of 1.9."}, "notes": ["The parameters are for atoms at rest. Velocities are for the γ ray of 89.4 keV. The coupling is eQVzz, for the excited level's tabulated quadrupole moment Q of +231 mb (Stone, IAEA, INDC(NDS)-0833, 2021).", "The isomer shift is against Ru metal, from the density at the nucleus by a straight line that is fitted to the measured shifts of 11 sites. Four of those are complex ions, which we calculated in salts of our own choice. We haven't compared this nucleus's calculated couplings with measured ones.", "The values leave out spin–orbit coupling."], "values": {"sites": {"Ru": {"isomer_shift_mm_per_s": -0.02, "quadrupole_coupling_mm_per_s": 1.04, "Vzz_1e21_V_per_m2": 13.4, "asymmetry": 0.44, "Vzz_axis": "at 69° to its shortest bond (to B)"}}}, "structure": {"origin_choice": 2, "cell": {"a": 6.452, "b": 9.392, "c": 10.38}, "sites": [["Ac", "8a", 0.125, 0.125, 0.125], ["Ru", "16g", 0.125, 0.125, 0.4897], ["B", "16f", 0.125, 0.4521, 0.125]], "relaxed_in": "r²SCAN", "starting_structure": "a calculated one, made by putting other elements into a structure from the Materials Project or the Crystallography Open Database and relaxing it with the learned potential PET-OMat"}, "ground_state": {"method": "r²SCAN", "program": "dft", "energy_above_hull_meV_per_atom": 0, "magnetic_order": "none"}, "notes_on_the_results": {"notes": ["By Löwdin's projections, Ru's d orbitals hold 7.25 electrons, and dxy + dx²−y² − (dxz + dyz)/2 − dz² is −0.26, with z along the axis of Vzz. These counts move charge from anions to cations, so they compare only between sites with like neighbours, and to about 0.03 electron. A positive imbalance makes Vzz more positive, but uneven p orbitals, which aren't counted, often outweigh it."]}, "run_times": {"this_property": ["r²SCAN single point with electric field gradients, 2 runs (10 atoms): 19 s (1,215 k-points) and 39 s (2,592 k-points) on 16 vCPUs (Intel Xeon).", "r²SCAN single point (10 atoms, 576 k-points): 65 s on 4 vCPUs (Intel Xeon).", "Together these used 20 vCPU-minutes."]}}